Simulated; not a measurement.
{"formula": "WCo7", "space_group": "P-6m2", "property": "dilute substitutional solute", "of": {"solute": "Mn"}, "method": {"name": "r²SCAN supercell, relaxed in a fixed cell and corrected for its strain", "program": "dft", "known_error": "In pure non-magnetic metals, plain r²SCAN missed 22 measured heats of solution by 0.13 eV on average and up to 0.5, 32 changes of volume by 0.6 Å³ and up to 3.8, with transition metals' the worst, and 18 bindings with a vacancy by 0.07 eV and up to 0.2, and all three heats at saturation were 0.3 to 0.7 eV too high; no compound was checked; no magnet was checked in this functional."}, "notes": ["One atom of Mn took the place of one of W or Co in a ferromagnetic supercell of 64 atoms that repeats every 9.5 Å, and the atoms were relaxed in the fixed cell. Each of four unlike sites was calculated.", "No site between the atoms was calculated. Each relaxation kept its starting symmetry, so a lower form with less would have been missed. Zero-point motion and the entropy of vibrations are left out.", "An element's sites are numbered in the order in which the structure lists them.", "The values leave out spin–orbit coupling.", "The remaining notes are on the crystal's structure and ground state.", "r²SCAN puts the magnetic metals Cr, Fe and Co too low in energy beside many of their compounds, so one that has been made can seem unstable, most of all where that element is among its competing phases.", "r²SCAN can give a metal moments that are too large, or that the real one lacks, and can choose the wrong order."], "structure": {"cell": {"a": 5.03, "c": 4.048}, "sites": [["W", "1a", 0, 0, 0], ["Co", "1d", "1/3", "2/3", 0.5], ["Co", "3j", 0.4991, 0.5009, 0], ["Co", "3k", 0.8277, 0.1723, 0.5]], "relaxed_in": "r²SCAN", "starting_structure": "an ordered model of a disordered alloy, made by putting other elements into a structure from the Materials Project or the Crystallography Open Database and relaxing it with the learned potential PET-OMat"}, "values": {"replaces": "W", "heat_of_solution_from_its_element_eV": -0.67, "chemical_potential_of_the_replaced_atom_for_that_heat_from_its_element_eV": 0.0, "heat_of_solution_at_saturation_eV": -0.22, "change_of_volume_Å3_per_solute_atom": 0.7, "solute_moment_μB": 3.3}, "ground_state": {"method": "r²SCAN", "program": "dft", "energy_above_hull_meV_per_atom": 161, "magnetic_order": "ferromagnetic"}, "notes_on_the_results": {"notes": ["Its heat of solution on W is −0.67 eV, counted from antiferromagnetic δ-Mn (space group Im-3m, lower in r²SCAN than its usual form), so dissolving it gives off heat. That is for the growth of the host that favours the solute most, with a chemical potential, counted from the element at 0 K, of 0.00 eV for W, in equilibrium with elemental Co. It would be −0.08 eV on Co1, 0.06 eV on Co3 and 0.08 eV on Co2, in the growth that favours each. At saturation the heat on W is −0.22 eV, with chemical potentials, counted from the elements at 0 K, of −0.45 eV for Mn and 0.00 eV for W, in equilibrium with elemental Co and solid MnCo₂ from our own calculations. That heat depends on how stable solid MnCo₂ really is, for which only a predicted structure was used. With little or no cost even then, it may dissolve far beyond the dilute limit, or form a compound that isn't listed. The host lies 161 meV per atom above its competing phases, which set the chemical potentials. Its own atoms' are on average that much higher, and one element's may be several times that, which would shift the heats.", "Relaxing moves the nearest atoms: 12 Co by 0.01 Å inwards on average. By the cell's stress and the host's bulk modulus, each atom of Mn would swell the crystal by 0.7 Å³, or 6% of a mean atom's volume. The Mn has a moment of 3.32 μB, along the host's. It changes the crystal's net moment by +8.05 μB."]}, "run_times": {"this_property": ["Choice of a supercell: 2 s on 16 vCPUs (AMD EPYC).", "r²SCAN single point, 3 runs (8 atoms, 1,728 k-points, spin-polarised): 71 s to 2.0 min each on 4 vCPUs (AMD EPYC), summing to 5.0 min.", "r²SCAN single point, 10 runs (64 atoms, spin-polarised): from 90 s (3×3×3 k-mesh) to 25 min (6×6×6 k-mesh) on 16 vCPUs (AMD EPYC), summing to 55 min.", "r²SCAN single point, 2 runs (64 atoms, 6×6×6 k-mesh, spin-polarised): 6.6 to 6.7 min each on 32 vCPUs (AMD EPYC).", "r²SCAN relaxation in a fixed cell, 9 runs (64 atoms, 3×3×3 k-mesh, spin-polarised): from 2.3 min (4 steps) to 5.7 min (5 steps) on 16 vCPUs (AMD EPYC), summing to 33 min.", "Together these used 31 vCPU-hours.", "Its runs, timed or not, include those on the perfect crystal, but not any shared ones behind its elements' energies and its competing phases."]}}